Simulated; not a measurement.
{"material": "amorphous Si₈₀Al₁₄Ti₆ oxynitride with 30% N", "family": "silicate, aluminate and oxynitride glasses", "design": {"Al": 14, "Mg": 0, "Sr": 0, "La": 0, "Y": 0, "Sc": 0, "Ta": 0, "Ti": 6, "nitrogen": 30}, "nominal_atomic_percent": {"Si": 29.87, "Al": 5.23, "Ti": 2.24, "O": 43.86, "N": 18.8}, "method": "A learned potential (a NEP fitted to r²SCAN) cooled 16 melts of about 399 atoms from 4066 K at 7 K/ps in LAMMPS. Anions were kept from pairing in the melts, and any percentage of N in the name is of the anions. The densities and neighbours are the potential's, at 300 K, over the 16 that stayed amorphous. The mean coordination counts the anions around a cation, which lie within 2.4 Å of Al, 2.1 Å of Si and 2.55 Å of Ti, or 0.1 Å more for nitrogen. The neighbours are counted in the same way. The rest are means over small cells, which the potential quenched faster. r²SCAN in the DFT code relaxed the atoms without spin, in a cell whose volume the potential had set, and HSE06 was run on the result. A gap lies between a cell's highest filled and lowest empty levels at Γ, so tail and defect states count. The formation energy is from the elements' crystals and O₂ and N₂ molecules, with no correction. The quench is many orders of magnitude faster than any real melt's, and the glass has no hydrogen or pores, so a deposited film may be denser or lighter. This composition may crystallise, unmix or lose nitrogen when it is really melted.", "check_against_measurements": {"summary": "This method's density was compared with 56 measurements on bulk silicate, aluminate and oxynitride glasses, of which 23 were new after the potential's last refit. It was 4% low on average and 11% low at worst, in the only glass with Ta, and a change between two glasses was off by 3.7% (root mean square). Only one glass had Ti, and every one with nitrogen also had Mg, Sr, Sc, Y or La. The number density is the same quantity over the known mean mass, so it has the same errors. No deposited film was compared, and nor was any gap, formation energy or coordination number.", "properties": {"density": {"bar": "met", "least_change_taken_as_resolved": "8%"}, "number density": {"bar": "met", "least_change_taken_as_resolved": "8%"}}}, "density_g_per_cm3": {"mean": 2.615, "standard_error": 0.009}, "atoms_per_nm3": {"mean": 76.732, "standard_error": 0.248}, "mean_coordination": {"mean": 4.058, "standard_error": 0.005}, "formation_energy_ev_per_atom": {"mean": -2.304, "standard_error": 0.01}, "r2scan_gap_ev": {"mean": 2.224, "standard_error": 0.293}, "hse06_gap_ev": {"mean": 3.405, "standard_error": 0.301}, "each_glass_density_g_per_cm3": [2.668, 2.612, 2.656, 2.555, 2.59, 2.593, 2.637, 2.653, 2.641, 2.592, 2.548, 2.612, 2.619, 2.601, 2.619, 2.644], "neighbours": {"Al": {"O": {"number": 2.755, "distance_angstrom": 1.819}, "N": {"number": 1.37, "distance_angstrom": 1.88}}, "Si": {"O": {"number": 2.46, "distance_angstrom": 1.638}, "N": {"number": 1.539, "distance_angstrom": 1.733}}, "Ti": {"O": {"number": 2.874, "distance_angstrom": 1.96}, "N": {"number": 1.818, "distance_angstrom": 1.996}}}, "small_cells": {"asked": 6, "relaxed": 6, "with_hse06": 6, "whose_relaxation_ended_early": 0, "with_crystalline_order": 0}, "run_times": ["a learned potential's quench at 7 K/ps in LAMMPS, 4 melts to a run, 4 runs (399 atoms): 4,714 to 5,205 s each on 4 vCPUs (AMD EPYC).", "a learned potential's quench of 6 small cells in LAMMPS (83 atoms): 313 s on 4 vCPUs (AMD EPYC).", "r²SCAN relaxation, 6 runs (78 to 83 atoms): 25 to 61 s each on 16 vCPUs (AMD EPYC, Intel Xeon).", "r²SCAN single point, 6 runs (78 to 83 atoms): 6 to 10 s each on 16 vCPUs (AMD EPYC).", "HSE06 single point, 6 runs (78 to 83 atoms): 17 to 23 s each on 16 vCPUs (AMD EPYC)."]}